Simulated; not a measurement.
{"series": "Core levels after adsorption of compounds of Hf on bare Ta(110)", "what_changes": "the ligands", "about": "These values are gathered from the members' own records, and the series may have further members that aren't given here. A pair of members is compared in the methods that have both. The methods disagree on it if two put it in opposite orders, each by more than any stated margin, and it's otherwise too close to tell if one is within that margin. Signs are counted likewise. A percentage is null where the mean size is within the margin. Agreement between methods doesn't show that they're right.", "quantities": [{"quantity": "Hf 4f7/2 binding energy from the Fermi level, in eV", "methods_and_checks": ["Plane-wave PAW DFT in VASP 6.6.1, as the difference of total energies with and without a core hole, corrected on a surface for the hole's periodic images. Each functional takes the same structure, which r²SCAN+rVV10 in our DFT code relaxed, mostly from a learned potential's proposal. Each element's binding energies are tied to one measured line, so the functionals' agreement on their size shows little, and it's their changes between members that test them. The runs have a frozen core, and on our test molecules r²SCAN's 2p shifts of Al, Si, P and S were on average 6 to 7% larger than all-electron PySCF's, by up to 0.6 eV, and some metals' were off by as large a share or more. A small shift whose initial- and final-state parts nearly cancel can be off by a larger one. A member with unlike atoms of an element gives the sort that its note names. Unless the quantity names an element, that atom can be of another element from one member to the next, as the one that binds comes first. Outside metals each face has its own zero, its vacuum level, so a change of binding energy between faces includes that of their potentials, and spectra wouldn't show it as it stands. Members can differ in their site and coverage, and their own records have the known errors."], "members": [{"member": "HfCl4", "note": "4f7/2 of Hf in HfCl4, bonded to 4 Cl, and to 2 Ta of the surface; its own record has a doubt; its sort is unchecked against measurements", "r²SCAN": 15.07, "RPBE": 15.05, "PBEsol": 15.02}, {"member": "HfCp(NMe2)3", "note": "4f7/2 of Hf in HfCp(NMe2)3, bonded to 3 N, H and C, and to Ta of the surface; its own record has a doubt; its sort is unchecked against measurements", "r²SCAN": 15.04, "RPBE": 14.95, "PBEsol": 14.86}], "agreement": {"margin": 0.1, "all methods": {"on_each_member's_sign": {"agree": 2, "disagree": 0}, "on_each_pair's_order": {"agree": 0, "disagree": 0, "too_close_to_tell": 1}}, "RPBE against r²SCAN": {"on_each_member's_sign": {"agree": 2, "disagree": 0}, "on_each_pair's_order": {"agree": 0, "disagree": 0, "too_close_to_tell": 1}, "mean_difference": -0.055, "mean_absolute_difference_as_percent_of_the_mean_size": 0.4, "mean_absolute_difference_in_changes_between_members_as_percent_of_their_mean_size": null}, "PBEsol against r²SCAN": {"on_each_member's_sign": {"agree": 2, "disagree": 0}, "on_each_pair's_order": {"agree": 0, "disagree": 0, "too_close_to_tell": 1}, "mean_difference": -0.115, "mean_absolute_difference_as_percent_of_the_mean_size": 0.8, "mean_absolute_difference_in_changes_between_members_as_percent_of_their_mean_size": null}}}, {"quantity": "shift of the named atom's line from the free molecule's, in eV", "methods_and_checks": ["Plane-wave PAW DFT in VASP 6.6.1, as the difference of total energies with and without a core hole, corrected on a surface for the hole's periodic images. Each functional takes the same structure, which r²SCAN+rVV10 in our DFT code relaxed, mostly from a learned potential's proposal. Each element's binding energies are tied to one measured line, so the functionals' agreement on their size shows little, and it's their changes between members that test them. The runs have a frozen core, and on our test molecules r²SCAN's 2p shifts of Al, Si, P and S were on average 6 to 7% larger than all-electron PySCF's, by up to 0.6 eV, and some metals' were off by as large a share or more. A small shift whose initial- and final-state parts nearly cancel can be off by a larger one. A member with unlike atoms of an element gives the sort that its note names. Unless the quantity names an element, that atom can be of another element from one member to the next, as the one that binds comes first. Outside metals each face has its own zero, its vacuum level, so a change of binding energy between faces includes that of their potentials, and spectra wouldn't show it as it stands. Members can differ in their site and coverage, and their own records have the known errors."], "members": [{"member": "HfCl4", "note": "4f7/2 of Hf in HfCl4, bonded to 4 Cl, and to 2 Ta of the surface; counted from free HfCl4's Hf bonded to 4 Cl; its own record has a doubt; its sort is unchecked against measurements", "r²SCAN": -4.31, "RPBE": -4.2, "PBEsol": -3.98}, {"member": "HfCp(NMe2)3", "note": "4f7/2 of Hf in HfCp(NMe2)3, bonded to 3 N, H and C, and to Ta of the surface; counted from free HfCp(NMe2)3's Hf bonded to 3 N and 5 C; its own record has a doubt; its sort is unchecked against measurements", "r²SCAN": -0.52, "RPBE": -0.62, "PBEsol": -0.43}], "agreement": {"margin": 0.1, "all methods": {"on_each_member's_sign": {"agree": 2, "disagree": 0}, "on_each_pair's_order": {"agree": 1, "disagree": 0}}, "RPBE against r²SCAN": {"on_each_member's_sign": {"agree": 2, "disagree": 0}, "on_each_pair's_order": {"agree": 1, "disagree": 0}, "mean_difference": 0.005, "mean_absolute_difference_as_percent_of_the_mean_size": 4.3, "mean_absolute_difference_in_changes_between_members_as_percent_of_their_mean_size": 5.5}, "PBEsol against r²SCAN": {"on_each_member's_sign": {"agree": 2, "disagree": 0}, "on_each_pair's_order": {"agree": 1, "disagree": 0}, "mean_difference": 0.21, "mean_absolute_difference_as_percent_of_the_mean_size": 8.7, "mean_absolute_difference_in_changes_between_members_as_percent_of_their_mean_size": 6.3}}}, {"quantity": "shift from the substrate's own line, of a surface atom that the species has changed, in eV", "methods_and_checks": ["Plane-wave PAW DFT in VASP 6.6.1, as the difference of total energies with and without a core hole, corrected on a surface for the hole's periodic images. Each functional takes the same structure, which r²SCAN+rVV10 in our DFT code relaxed, mostly from a learned potential's proposal. Each element's binding energies are tied to one measured line, so the functionals' agreement on their size shows little, and it's their changes between members that test them. The runs have a frozen core, and on our test molecules r²SCAN's 2p shifts of Al, Si, P and S were on average 6 to 7% larger than all-electron PySCF's, by up to 0.6 eV, and some metals' were off by as large a share or more. A small shift whose initial- and final-state parts nearly cancel can be off by a larger one. A member with unlike atoms of an element gives the sort that its note names. Unless the quantity names an element, that atom can be of another element from one member to the next, as the one that binds comes first. Outside metals each face has its own zero, its vacuum level, so a change of binding energy between faces includes that of their potentials, and spectra wouldn't show it as it stands. Members can differ in their site and coverage, and their own records have the known errors."], "members": [{"member": "HfCl4", "note": "4f7/2 of surface Ta bonded to 10 Ta, and to Cl of the species; its own record has a doubt; its sort is unchecked against measurements", "r²SCAN": 0.55, "RPBE": 0.51, "PBEsol": 0.52}, {"member": "HfCp(NMe2)3", "note": "4f7/2 of surface Ta bonded to 10 Ta, and to 3 C and Hf of the species; its own record has a doubt; its sort is unchecked against measurements", "r²SCAN": 1.0, "RPBE": 0.93, "PBEsol": 0.91}], "agreement": {"margin": 0.1, "all methods": {"on_each_member's_sign": {"agree": 2, "disagree": 0}, "on_each_pair's_order": {"agree": 1, "disagree": 0}}, "RPBE against r²SCAN": {"on_each_member's_sign": {"agree": 2, "disagree": 0}, "on_each_pair's_order": {"agree": 1, "disagree": 0}, "mean_difference": -0.055, "mean_absolute_difference_as_percent_of_the_mean_size": 7.1, "mean_absolute_difference_in_changes_between_members_as_percent_of_their_mean_size": 6.7}, "PBEsol against r²SCAN": {"on_each_member's_sign": {"agree": 2, "disagree": 0}, "on_each_pair's_order": {"agree": 1, "disagree": 0}, "mean_difference": -0.06, "mean_absolute_difference_as_percent_of_the_mean_size": 7.7, "mean_absolute_difference_in_changes_between_members_as_percent_of_their_mean_size": 13.3}}}]}